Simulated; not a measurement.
{"formula": "SrZr2Pt2", "space_group": "I4/mmm", "property": "plasma frequency and Fermi velocity", "method": {"name": "r²SCAN", "program": "The DFT code and BoltzTraP2 26.3.1", "known_error": "In our tests on 28 metals, its plasma frequencies missed the measured ones by 13% in the median and were mostly too high, most of all in the magnets Fe and FeSn, at 1.7 and 2.6 times the measured."}, "notes": ["BoltzTraP2 interpolated the bands from 399 irreducible k-points. The sums over the Fermi surface are at 300 K, without spin–orbit coupling. The plasma frequency is Drude's, unscreened. All electrons are taken to have one mean free path λ, which isn't calculated. Correlations that make electrons heavier are left out."], "structure": {"cell": {"a": 4.69, "c": 10.824}, "sites": [["Sr", "2a", 0, 0, 0], ["Zr", "4d", 0, 0.5, 0.25], ["Pt", "4e", 0, 0, 0.3756]], "relaxed_in": "r²SCAN", "starting_structure": "a calculated one from the Open Quantum Materials Database"}, "values": {"plasma_frequency_eV": 3.48, "rms_fermi_velocity_1e5_m_per_s": 4.52, "resistivity_times_mean_free_path_1e-16_ohm_m2": 19.7, "lowest_plasma_frequency_eV": 3.33, "highest_plasma_frequency_eV": 3.55, "resistivity_times_mean_free_path_along_best_axis_1e-16_ohm_m2": 19.3, "resistivity_times_mean_free_path_along_worst_axis_1e-16_ohm_m2": 20.7}, "ground_state": {"method": "r²SCAN", "program": "dft", "energy_above_hull_meV_per_atom": 69, "magnetic_order": "none"}, "notes_on_the_results": {"notes": ["The plasma frequency is 3.55 eV in the ab plane and 3.33 along c, with a root mean square of 3.48. On their own k-mesh, these sums have 0.54 states per eV and atom at the Fermi level.", "The resistivity times λ is 19.3 × 10⁻¹⁶ Ω m² in the ab plane and 20.7 along c, with a harmonic mean of 19.7."]}, "run_times": {"this_property": ["r²SCAN single point with band energies, 4 runs (5 atoms, 400 k-points): from 8 s (bands at 66 k-points) to 54 s (bands at 320 k-points) on 4 vCPUs, summing to 1.8 min.", "r²SCAN single point with band energies (5 atoms, 400 k-points, bands at 399 k-points): 7 s on 16 vCPUs (AMD EPYC).", "BoltzTraP2, band interpolation and Boltzmann transport, 3 runs (5 atoms, 4 bands): from 4 s (66 irreducible k-points) to 5 s (399 irreducible k-points) on 4 vCPUs (Intel Xeon), summing to 14 s.", "Together these used 10 vCPU-minutes."]}}